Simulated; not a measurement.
{"material": "amorphous SiO₂/largely crystalline HfO₂ with an oxide layer of 75% Gd and 25% Th", "family": "dipole layers between amorphous silica and largely crystalline hafnia", "design": {"dopant": "Gd", "codopant": "Th", "share": 25}, "added_cations_1e14_per_cm2": {"Gd": 5.44, "Th": 1.81}, "method": "Learned potentials made this structure. NEP89 quenched the two films, and PET-MAD relaxed them, and then, with every mass set to 25 u, melted the middle of the stack at 5000 K, held it at 3200 K for 4.5 ps, cooled it to 1400 K in 9 ps and then to 100 K, and relaxed it. r²SCAN in VASP at 420 eV (PAW, Γ point, dipole correction) then relaxed it for up to 12 steps, towards 0.12 eV/Å. Atoms tagged 0 stayed where the potentials put them, and those tagged 2 moved as one body. A threshold shift is the vacuum step of a blank, which is the same stack with a layer of HfO₂, less this stack's. The learned potential is poor for open 4f shells, so it melted Y in place of Gd, and only the DFT relaxation tells the two apart. There Gd is trivalent, with its 4f electrons held in the core, so their levels are left out of the gap. Our DFT code has no PAW file of Eu, Gd or Yb with 4f in the core, so VASP calculated these cells. The undoped ones are our DFT code's.", "check_against_measurements": "This method missed its check: for six elements, differences between mean shifts were 0.32 V off, where 0.25 was allowed and predicting no change gives 0.44. That supports a large change's direction, and not its size. The other quantities are unchecked. Measured with Gd alone, in other stacks: about −0.35 V from a cap of unknown dose, though +0.11 V without the gate's silicon overlayer (Caraveo-Frescas et al., Applied Physics Letters, 2012). No measured shift was compared for Th.", "limits": "There is no silicon channel, gate metal or fixed charge, and the layer was put at the interface by hand. The potentials have no explicit long-range electrostatics. PET-MAD's energies favour large dipoles more than r²SCAN's do, so it probably exaggerates differences between layers. The slab's free faces can set its gap. The melt's height is fixed by an assumed volume for each oxide, which the added thickness mostly repeats.", "note": "This is one small glass. Its step scatters from glass to glass by 0.6 to 1.2 V, depending on the layer, so only the mean of many is a prediction. A state's shares are of its weight inside VASP's PAW spheres, and another division would give other shares.", "zero_of_the_shifts": "The blank only adds HfO₂ to HfO₂, which should shift nothing, yet its vacuum step lies 0.26 ± 0.05 V from that of the stack with no layer, for an unknown cause. So the zero of these shifts is unsure by about that much, and those from the blank were mostly more negative than the measured ones.", "threshold_shift_of_all_cells_V": {"mean": -0.355, "standard_error": 0.073, "cells": 128, "mean_from_the_stack_with_no_layer": -0.09}, "r2SCAN": {"vacuum_step_hafnia_less_silica_eV": -0.846, "slab_gap_eV": 4.26, "highest_filled_state_shares": {"O": 0.91, "Si": 0.0, "Hf": 0.05, "Gd": 0.04, "Th": 0.0}, "lowest_empty_state_shares": {"O": 0.14, "Si": 0.0, "Hf": 0.85, "Gd": 0.0, "Th": 0.0}, "threshold_shift_V": -0.519, "largest_force_left_eV_per_angstrom": 0.063, "dopants": {"Gd": {"effective_coordination_number": 5.53, "oxygen_bond_angstrom": 2.297, "share_of_its_oxygens_on_Si": 0.54, "share_of_its_oxygens_on_Hf": 0.5}, "Th": {"effective_coordination_number": 5.78, "oxygen_bond_angstrom": 2.347, "share_of_its_oxygens_on_Si": 0.2, "share_of_its_oxygens_on_Hf": 0.6}}, "Si_O_Si_bridges": 41, "oxygens_on_one_Si": 14, "O_O_bonds": 0}, "structure_from_the_learned_potentials": {"cell_angstrom": [10.5, 10.5, 29.0], "elements": "O O O O O Si Si O Si Si Si Si O O O O O O Si O O O Si O Si Si O Si Si O O O O O O Si O O O O Si O O O O Si Si Si O O O Si Si Si O O O O O O O Si O O O Si O O Si Si O O Hf O O O Hf Hf O O O O Hf O O Hf O O Hf O Hf O O O Hf O O O O O Hf Hf O O O O O O O Hf O O O O O O O Hf Hf Hf Hf O O O O O Hf O O Hf Hf O O Hf Hf O O Hf Hf O Hf Hf O O O O Gd O O Gd Th Th O O Gd O Gd O O Gd O Gd O O O", "tags": "000111011101001011000011101100111010001100010100101011000010011110001111122112112121112111222211122221122222211211121122211122222212112112111221111111111111111111111", "positions_angstrom": [[0.65, 7.372, 8.857], [7.923, 1.244, 9.086], [8.606, 9.774, 6.073], [3.455, 2.883, 16.095], [2.282, 0.687, 11.651], [8.029, 6.638, 10.171], [7.054, 9.508, 6.516], [7.01, 6.72, 11.389], [7.954, 2.846, 9.428], [5.216, 3.469, 11.032], [3.577, 5.791, 7.448], [2.641, 7.652, 11.705], [9.646, 9.429, 8.381], [1.666, 3.479, 5.521], [8.932, 7.949, 10.315], [0.365, 2.667, 7.619], [0.866, 1.91, 13.414], [2.531, 6.091, 11.248], [6.63, 6.561, 7.251], [2.725, 1.775, 7.142], [2.504, 6.864, 6.849], [7.392, 6.573, 8.696], [2.241, 1.162, 13.223], [8.808, 2.039, 14.19], [0.079, 8.196, 13.76], [6.426, 0.661, 8.823], [5.575, 0.377, 10.171], [10.094, 4.164, 11.007], [10.016, 9.482, 6.812], [9.395, 3.806, 5.748], [9.214, 2.938, 10.428], [9.098, 5.445, 10.601], [3.868, 7.578, 12.767], [0.58, 0.2, 6.63], [9.118, 7.666, 13.35], [1.262, 1.297, 7.632], [8.175, 3.65, 8.061], [7.003, 2.709, 5.822], [6.517, 3.45, 10.02], [4.752, 10.233, 12.748], [0.353, 3.848, 6.472], [1.536, 0.612, 9.061], [5.041, 6.431, 7.54], [2.484, 0.047, 14.388], [3.737, 4.37, 6.702], [5.564, 5.079, 13.424], [5.783, 1.675, 6.131], [3.136, 2.977, 6.137], [8.67, 9.595, 16.273], [4.432, 2.27, 5.404], [3.402, 2.323, 13.554], [7.929, 3.869, 6.475], [2.575, 4.778, 10.28], [1.792, 10.242, 10.455], [6.676, 9.743, 8.088], [6.801, 7.912, 6.346], [5.627, 1.62, 7.766], [6.175, 0.134, 5.689], [6.796, 4.032, 13.478], [0.434, 5.36, 7.089], [0.163, 8.031, 6.396], [10.197, 8.528, 9.564], [0.37, 9.489, 10.673], [7.168, 10.35, 12.221], [2.757, 8.851, 10.593], [0.928, 6.899, 7.302], [2.892, 5.455, 8.879], [7.207, 5.324, 6.364], [5.765, 0.577, 11.805], [3.208, 3.524, 14.641], [1.08, 4.144, 10.361], [3.691, 3.566, 10.415], [0.006, 3.171, 14.654], [1.716, 0.359, 21.583], [10.46, 8.464, 23.593], [8.573, 6.77, 17.639], [6.71, 2.923, 18.452], [3.463, 1.776, 22.066], [10.279, 9.924, 18.728], [0.056, 1.624, 19.955], [6.965, 0.406, 23.538], [5.242, 6.866, 17.812], [10.461, 7.024, 22.07], [3.618, 8.078, 15.791], [1.96, 3.758, 18.915], [8.686, 5.934, 19.481], [5.212, 8.139, 21.779], [10.399, 9.744, 14.117], [1.739, 0.013, 19.366], [5.219, 1.523, 17.909], [5.213, 9.612, 23.168], [8.724, 5.61, 21.584], [3.463, 0.407, 23.539], [8.71, 8.136, 21.782], [3.434, 2.636, 18.116], [3.478, 1.426, 19.861], [8.632, 2.061, 18.221], [6.959, 8.465, 23.596], [5.212, 2.89, 21.776], [6.964, 5.655, 23.538], [5.213, 4.362, 23.167], [1.553, 5.631, 19.404], [0.629, 3.972, 16.473], [10.466, 5.656, 23.543], [3.463, 5.657, 23.541], [3.464, 8.466, 23.594], [8.724, 0.359, 21.584], [1.715, 5.609, 21.584], [10.465, 0.404, 23.541], [8.755, 0.457, 19.463], [9.054, 4.7, 14.998], [8.713, 2.888, 21.781], [3.428, 6.568, 19.804], [4.984, 9.519, 17.468], [1.845, 6.52, 17.635], [1.712, 8.137, 21.783], [6.962, 7.007, 19.968], [3.421, 7.998, 17.871], [3.461, 7.027, 22.068], [6.96, 7.026, 22.07], [1.713, 9.612, 23.169], [1.766, 1.374, 17.873], [7.181, 4.54, 19.505], [4.81, 3.983, 18.737], [5.218, 0.363, 21.583], [10.465, 3.215, 23.591], [8.713, 9.611, 23.168], [6.961, 3.216, 23.592], [1.716, 2.887, 21.779], [1.715, 4.361, 23.168], [0.146, 2.725, 17.988], [3.465, 3.215, 23.593], [3.537, 9.347, 19.575], [5.378, 5.763, 19.45], [6.962, 1.778, 22.068], [10.482, 6.845, 19.992], [6.343, 1.248, 15.013], [8.716, 4.361, 23.168], [5.212, 0.07, 19.359], [6.838, 1.519, 20.007], [7.317, 2.959, 15.026], [10.464, 1.774, 22.067], [5.214, 5.612, 21.582], [1.894, 4.432, 14.373], [6.259, 6.434, 13.888], [7.15, 9.723, 18.977], [0.368, 10.128, 16.342], [4.338, 4.747, 14.44], [10.081, 4.676, 18.686], [6.01, 8.268, 12.698], [4.55, 10.353, 15.253], [7.037, 8.365, 17.101], [1.982, 9.357, 17.62], [6.365, 9.029, 14.795], [8.228, 10.405, 14.204], [5.51, 2.175, 11.96], [8.43, 5.662, 13.085], [10.09, 4.257, 12.606], [1.349, 7.802, 12.742], [2.723, 6.67, 14.54], [0.628, 7.381, 15.095], [10.256, 5.891, 16.543], [6.953, 3.775, 16.725], [10.356, 1.703, 16.184], [5.104, 4.848, 11.897]]}, "structure_after_r2SCAN": {"cell_angstrom": [10.5, 10.5, 29.0], "elements": "O O O O O Si Si O Si Si Si Si O O O O O O Si O O O Si O Si Si O Si Si O O O O O O Si O O O O Si O O O O Si Si Si O O O Si Si Si O O O O O O O Si O O O Si O O Si Si O O Hf O O O Hf Hf O O O O Hf O O Hf O O Hf O Hf O O O Hf O O O O O Hf Hf O O O O O O O Hf O O O O O O O Hf Hf Hf Hf O O O O O Hf O O Hf Hf O O Hf Hf O O Hf Hf O Hf Hf O O O O Gd O O Gd Th Th O O Gd O Gd O O Gd O Gd O O O", "tags": "000111011101001011000011101100111010001100010100101011000010011110001111122112112121112111222211122221122222211211121122211122222212112112111221111111111111111111111", "positions_angstrom": [[0.65, 7.372, 8.857], [7.923, 1.244, 9.086], [8.606, 9.774, 6.073], [3.573, 2.981, 16.084], [2.277, 0.714, 11.688], [8.027, 6.667, 10.168], [7.054, 9.508, 6.516], [7.024, 6.803, 11.394], [7.955, 2.854, 9.435], [5.24, 3.55, 11.03], [3.577, 5.791, 7.448], [2.683, 7.702, 11.71], [9.646, 9.429, 8.381], [1.666, 3.479, 5.521], [8.959, 7.958, 10.322], [0.365, 2.667, 7.619], [0.946, 2.093, 13.409], [2.56, 6.149, 11.246], [6.63, 6.561, 7.251], [2.725, 1.775, 7.142], [2.504, 6.864, 6.849], [7.392, 6.573, 8.696], [2.274, 1.264, 13.242], [8.928, 2.216, 14.267], [0.174, 8.388, 13.746], [6.426, 0.661, 8.823], [5.574, 0.42, 10.181], [10.098, 4.198, 10.999], [10.016, 9.482, 6.812], [9.395, 3.806, 5.748], [9.214, 2.961, 10.439], [9.084, 5.463, 10.583], [3.917, 7.659, 12.771], [0.58, 0.2, 6.63], [9.198, 7.828, 13.427], [1.262, 1.297, 7.632], [8.175, 3.65, 8.061], [7.003, 2.709, 5.822], [6.523, 3.493, 9.996], [4.769, 10.367, 12.798], [0.353, 3.848, 6.472], [1.536, 0.612, 9.061], [5.041, 6.431, 7.54], [2.502, 0.207, 14.474], [3.737, 4.37, 6.702], [5.651, 5.178, 13.399], [5.783, 1.675, 6.131], [3.136, 2.977, 6.137], [8.852, 9.762, 16.251], [4.432, 2.27, 5.404], [3.481, 2.397, 13.554], [7.929, 3.869, 6.475], [2.576, 4.823, 10.3], [1.814, 10.272, 10.473], [6.676, 9.743, 8.088], [6.801, 7.912, 6.346], [5.627, 1.62, 7.766], [6.175, 0.134, 5.689], [6.906, 4.152, 13.432], [0.434, 5.36, 7.089], [0.163, 8.031, 6.396], [10.218, 8.542, 9.568], [0.398, 9.502, 10.669], [7.191, 10.463, 12.215], [2.798, 8.9, 10.588], [0.928, 6.899, 7.302], [2.892, 5.455, 8.879], [7.207, 5.324, 6.364], [5.779, 0.67, 11.811], [3.309, 3.621, 14.628], [1.078, 4.199, 10.342], [3.7, 3.623, 10.459], [0.122, 3.356, 14.672], [1.883, 0.624, 21.56], [10.627, 8.729, 23.57], [8.674, 6.971, 17.643], [6.864, 3.183, 18.44], [3.63, 2.041, 22.043], [10.445, 10.191, 18.773], [0.208, 1.906, 19.944], [7.131, 0.671, 23.515], [5.394, 7.12, 17.825], [10.628, 7.289, 22.046], [3.76, 8.346, 15.826], [2.131, 4.029, 18.888], [8.85, 6.168, 19.479], [5.378, 8.404, 21.756], [10.505, 9.956, 13.992], [1.892, 0.273, 19.37], [5.378, 1.783, 17.911], [5.379, 9.877, 23.145], [8.89, 5.875, 21.56], [3.629, 0.672, 23.516], [8.876, 8.401, 21.758], [3.597, 2.886, 18.135], [3.654, 1.703, 19.861], [8.79, 2.332, 18.204], [7.125, 8.73, 23.573], [5.379, 3.155, 21.753], [7.131, 5.92, 23.515], [5.379, 4.627, 23.144], [1.713, 5.894, 19.384], [0.758, 4.208, 16.47], [10.632, 5.92, 23.52], [3.629, 5.922, 23.518], [3.63, 8.731, 23.571], [8.89, 0.624, 21.56], [1.882, 5.874, 21.561], [10.631, 0.669, 23.518], [8.917, 0.735, 19.45], [9.163, 4.871, 14.994], [8.88, 3.152, 21.758], [3.589, 6.838, 19.794], [5.131, 9.774, 17.5], [2.046, 6.753, 17.608], [1.879, 8.402, 21.76], [7.13, 7.256, 19.957], [3.59, 8.259, 17.916], [3.628, 7.292, 22.045], [7.127, 7.291, 22.046], [1.88, 9.877, 23.146], [1.947, 1.625, 17.894], [7.337, 4.797, 19.482], [4.971, 4.243, 18.721], [5.384, 0.628, 21.56], [10.631, 3.48, 23.567], [8.88, 9.876, 23.145], [7.128, 3.481, 23.569], [1.882, 3.152, 21.756], [1.882, 4.626, 23.145], [0.318, 2.972, 17.985], [3.632, 3.48, 23.57], [3.704, 9.626, 19.599], [5.545, 6.007, 19.449], [7.128, 2.042, 22.044], [10.645, 7.098, 19.974], [6.429, 1.478, 15.0], [8.883, 4.626, 23.145], [5.375, 0.346, 19.365], [7.004, 1.798, 19.997], [7.43, 3.16, 15.033], [10.631, 2.039, 22.044], [5.38, 5.877, 21.559], [2.006, 4.543, 14.361], [6.308, 6.537, 13.912], [7.311, 10.018, 18.966], [0.58, 10.324, 16.265], [4.458, 4.817, 14.438], [10.257, 4.931, 18.692], [6.067, 8.4, 12.754], [4.634, 10.611, 15.306], [7.175, 8.604, 17.132], [2.136, 9.587, 17.666], [6.447, 9.232, 14.864], [8.319, 10.587, 14.201], [5.551, 2.265, 11.956], [8.531, 5.812, 13.064], [10.145, 4.342, 12.592], [1.391, 7.89, 12.726], [2.862, 6.857, 14.644], [0.774, 7.683, 15.123], [10.365, 6.139, 16.529], [7.063, 4.015, 16.71], [10.548, 1.924, 16.206], [5.159, 4.938, 11.883]]}, "run_times": ["melt and quench of 2 cells with the learned potential PET-MAD, 64 runs (165 atoms): 2,091 to 6,829 s each on 4 vCPUs (AMD EPYC, Intel Xeon).", "r²SCAN relaxation in VASP, 128 runs (165 atoms): 1,042 to 4,880 s each on 16 vCPUs (AMD EPYC, Intel Xeon).", "HSE06 single point in VASP, 4 runs (165 atoms): 1,781 to 2,546 s each on 16 vCPUs (AMD EPYC)."]}